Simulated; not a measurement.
{"formula": "Ni12Pd2Ge7", "space_group": "P-6", "property": "plasma frequency and Fermi velocity", "method": {"name": "r²SCAN", "program": "The DFT code and BoltzTraP2 26.3.1", "known_error": "In our tests on 28 metals, its plasma frequencies missed the measured ones by 13% in the median and were mostly too high, most of all in the magnets Fe and FeSn, at 1.7 and 2.6 times the measured."}, "notes": ["BoltzTraP2 interpolated the bands from 1891 irreducible k-points. The sums over the Fermi surface are at 300 K, without spin–orbit coupling. The plasma frequency is Drude's, unscreened. All electrons are taken to have one mean free path λ, which isn't calculated. Correlations that make electrons heavier are left out."], "values": {"plasma_frequency_eV": 3.69, "rms_fermi_velocity_1e5_m_per_s": 4.42, "resistivity_times_mean_free_path_1e-16_ohm_m2": 16.5, "lowest_plasma_frequency_eV": 3.37, "highest_plasma_frequency_eV": 4.26, "resistivity_times_mean_free_path_along_best_axis_1e-16_ohm_m2": 11.6, "resistivity_times_mean_free_path_along_worst_axis_1e-16_ohm_m2": 21.0}, "structure": {"cell": {"a": 9.989, "c": 2.979}, "sites": [["Ni", "3j", 0.1166, 0.4078, 0], ["Ni", "3j", 0.4067, 0.2407, 0], ["Ni", "3k", 0.0478, 0.7873, 0.5], ["Ni", "3k", 0.5163, 0.1, 0.5], ["Pd", "1a", 0, 0, 0], ["Pd", "1d", "1/3", "2/3", 0.5], ["Ge", "1e", "2/3", "1/3", 0], ["Ge", "3j", 0.0872, 0.6236, 0], ["Ge", "3k", 0.2456, 0.042, 0.5]], "relaxed_in": "r²SCAN", "starting_structure": "a calculated one from the Alexandria database"}, "ground_state": {"method": "r²SCAN", "program": "dft", "energy_above_hull_meV_per_atom": 41, "magnetic_order": "none"}, "notes_on_the_results": {"notes": ["The plasma frequency is 3.37 eV in the ab plane and 4.26 along c, with a root mean square of 3.69. On their own k-mesh, these sums have 0.33 states per eV and atom at the Fermi level.", "The resistivity times λ is 21.0 × 10⁻¹⁶ Ω m² in the ab plane and 11.6 along c, with a harmonic mean of 16.5."]}, "run_times": {"this_property": ["r²SCAN single point with band energies, 13 runs (21 atoms, 208 k-points): from 24 s (bands at 45 k-points) to 2.8 min (bands at 473 k-points) on 16 vCPUs (Intel Xeon), summing to 25 min.", "BoltzTraP2, band interpolation and Boltzmann transport, 5 runs (21 atoms, 12 bands): from 4 s (45 irreducible k-points) to 22 s (1,891 irreducible k-points) on 4 vCPUs, summing to 41 s.", "Together these used 6.8 vCPU-hours."]}}